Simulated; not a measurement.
{"formula": "C16H17ClO", "space_group": "P-1", "property": "refractive index and optical absorption", "method": {"name": "r²SCAN+rVV10 by independent particles, moved to HSE06's gap, without excitons, local fields, phonons or spin–orbit coupling", "program": "dft", "known_error": "In our tests on three crystals of molecules or rare-gas atoms the refractive index was 6 to 9% too high, partly because their relaxed cells are denser than the measured ones."}, "notes": ["Local fields, which are strong in a molecule or a molecular ion, would lower the index most along its bonds, and can halve the birefringence, though they hardly changed a carbonate's.", "The onsets rest on HSE06's gap, which is too narrow in such crystals, and leave out excitons, which lower a real edge and so take back much of that error, or reverse it. In our two tests, that gap lay 0.3 and 0.4 eV above the measured edge of absorption.", "Coordinates of k are in the reciprocal axes of the conventional cell.", "The remaining notes are on the crystal's structure and ground state.", "In a crystal of molecules, the gap in r²SCAN+rVV10 was typically 35 to 45% narrower than by G₀W₀ in our tests."], "structure": {"cell": {"a": 5.174, "b": 9.329, "c": 12.633, "alpha": 92.87, "beta": 93.46, "gamma": 92.83}, "sites": [["C", "2i", -0.006, 0.1463, 0.1547], ["C", "2i", 0.0275, 0.8187, 0.6464], ["C", "2i", 0.0592, 0.2884, 0.6524], ["C", "2i", 0.0582, 0.2724, 0.4528], ["C", "2i", 0.0539, 0.7385, 0.2535], ["C", "2i", 0.0569, 0.7619, 0.4469], ["C", "2i", 0.1316, 0.2099, 0.2579], ["C", "2i", 0.1456, 0.1802, 0.0585], ["C", "2i", 0.1941, 0.3728, 0.2519], ["C", "2i", 0.1906, 0.3438, 0.0512], ["C", "2i", 0.2287, 0.385, 0.4494], ["C", "2i", 0.2885, 0.8184, 0.2573], ["C", "2i", 0.291, 0.8442, 0.447], ["C", "2i", 0.3477, 0.4318, 0.3516], ["C", "2i", 0.3319, 0.4027, 0.1526], ["C", "2i", 0.4071, 0.8725, 0.3534], ["H", "2i", 0.0396, 0.3029, 0.8216], ["H", "2i", 0.0385, 0.9699, 0.8402], ["H", "2i", 0.0208, 0.9328, 0.6297], ["H", "2i", 0.0068, 0.4236, 0.2443], ["H", "2i", 0.0004, 0.3908, 0.0443], ["H", "2i", 0.042, 0.1351, 0.9856], ["H", "2i", 0.198, 0.8089, 0.8545], ["H", "2i", 0.232, 0.8012, 0.6686], ["H", "2i", 0.2424, 0.3503, 0.6576], ["H", "2i", 0.2795, 0.4508, 0.5213], ["H", "2i", 0.3177, 0.1586, 0.2694], ["H", "2i", 0.3329, 0.1303, 0.0646], ["H", "2i", 0.3015, 0.3725, 0.984], ["H", "2i", 0.3641, 0.5492, 0.353], ["H", "2i", 0.3902, 0.884, 0.5214], ["H", "2i", 0.4089, 0.067, 0.6452], ["H", "2i", 0.4519, 0.6021, 0.6503], ["O", "2i", 0.4533, 0.5364, 0.8441], ["Cl", "2i", 0.4375, 0.8495, 0.1404]], "relaxed_in": "r²SCAN+rVV10", "starting_structure": "a measured one from the Crystallography Open Database"}, "values": {"refractive_index_at_long_wavelengths": 1.78, "electronic_permittivity": 3.17, "refractive_index_at_589_nm": 1.83, "refractive_index_at_589_nm_by_polarisation": {"at 35° from b": 1.6, "at 40° from c": 1.82, "at 48° from a": 2.04}, "birefringence_at_long_wavelengths": 0.367, "birefringence_at_589_nm": 0.434, "abbe_number": 21, "onset_of_direct_absorption_at_1_per_μm_eV": 4.16, "onset_above_band_gap_eV": 0.09, "onset_of_direct_absorption_at_10_per_μm_eV": 4.17, "direct_absorption_at_589_nm_per_μm": 0, "efficiency_of_an_ideal_solar_cell_0.5_μm_thick_by_direct_absorption_percent": 0.0}, "ground_state": {"method": "r²SCAN+rVV10", "program": "dft", "energy_above_hull_meV_per_atom": 146, "magnetic_order": "none"}, "notes_on_the_results": {"notes": ["Every transition is moved up by 0.78 eV, which makes the least direct gap 4.16 eV, as in HSE06. The band gap in HSE06 is 4.07 eV, and without phonons nothing is absorbed between the two.", "The transition across r²SCAN+rVV10's least direct gap, at the zone-boundary point k = (0.5, 0, −0.5), is weak: its Kane energy 2|p|²/m is 0.79 eV, as a mean over polarisations. The first transition at that point whose mean Kane energy is 1 eV or more lies 0.11 eV higher. But absorption is strong just above that gap, so the transition across the least direct gap doesn't describe the edge.", "Some polarisation reaches 1 per μm at 4.16 eV, and at 4.61 eV all of them do, a spread of 0.45 eV. The first polarisation lies at 26° from c and the last at 28° from b, 89° apart.", "Up to 11 eV, the mean ε₂, smoothed by 0.1 eV, has peaks of 3.5 at 4.4 eV, 1.7 at 5.9 eV and 1.4 at 8.0 eV.", "The remaining notes are on the crystal's structure and ground state.", "Its volume ends 9% smaller than in the measured structure from which it began. The calculation leaves out thermal and zero-point expansion."]}, "run_times": {"this_property": ["HSE06 single point with band energies (70 atoms, 12 k-points, bands at 4 k-points): 42 s on 32 vCPUs (Intel Xeon).", "r²SCAN+rVV10 single point with independent-particle optics (70 atoms, 30 k-points, 250 bands, k·p interpolation between the k-points): 83 s on 16 vCPUs (Intel Xeon).", "r²SCAN+rVV10 single point with independent-particle optics (70 atoms, 30 k-points, 1 k-point for the optics, 95 empty bands): 34 s on 16 vCPUs (Intel Xeon).", "Together these used 54 vCPU-minutes."]}}